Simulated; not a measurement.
{"formula": "Tl3FeO6", "space_group": "Cmc2_1", "property": "relaxed structure and formation energy", "method": {"name": "r²SCAN", "program": "our DFT code", "known_error": "On oxides and halides in our tests, it missed measured formation enthalpies by 0.07 eV per atom and volumes by 1% on average. Its competing phases and elements may have used any of our builds. Put on one zero, their energies agreed within 0.13 meV per atom in nine of ten, but about one magnetic run in fifty ended in another state."}, "notes": ["A learned potential took the relaxation's first steps, and DFT finished it. No distortion of lower symmetry was looked for, except any that an order of spins or orbitals brings, so the crystal may be unstable against one.", "The values with spin–orbit coupling rest on a further run, with no atom moved and the spins started along c. All the others leave it out. In our tests on six compounds, our DFT code and VASP differed by 0.01 eV per atom on average in the coupling's effect on the formation energy.", "The hull is built from a list of measured and predicted phases of these elements, in the same method. Most of those were relaxed by a learned potential and then loosely by DFT, which in a few left the potential's cell as it was.", "In our tests the cohesive energies of 22 transition metals missed by 0.4 eV per atom on average, and a compound carries its elements' errors in proportion.", "Without spin–orbit coupling, which lowers free atoms of Tl, Pb, Bi and Po, the cohesive energy is too high.", "A label such as Tl1 counts that element's sites, in the structure's order.", "Our list of phases has no other structure of this formula, so none was compared.", "Without a U, r²SCAN can turn an insulating oxide or halide with moments into a metal.", "r²SCAN can give a metal moments that are too large, or that the real one lacks, and can choose the wrong order."], "caution": "Some of these results are doubtful; see the notes after them.", "structure": {"cell": {"a": 8.922, "b": 10.848, "c": 5.641}, "sites": [["Tl", "4a", 0, 0.1008, 0], ["Tl", "8b", 0.2, 0.3864, 0.0406], ["Fe", "4a", 0, 0.3201, 0.5376], ["O", "4a", 0, 0.2719, 0.2112], ["O", "4a", 0, 0.488, 0.4969], ["O", "8b", 0.1558, 0.2582, 0.7214], ["O", "8b", 0.1608, 0.0081, 0.2767]], "relaxed_in": "r²SCAN", "before_relaxation": {"source": "a calculated one from the Open Quantum Materials Database", "space_group": "Cmc2_1", "cell": {"a": 8.927, "b": 10.959, "c": 5.588}, "sites": [["Tl", "4a", 0, 0.1027, 0], ["Tl", "8b", 0.1985, 0.3878, 0.0537], ["Fe", "4a", 0, 0.3152, 0.5557], ["O", "4a", 0, 0.2738, 0.2238], ["O", "4a", 0, 0.4836, 0.5337], ["O", "8b", 0.1548, 0.2505, 0.7474], ["O", "8b", 0.1612, 0.0139, 0.28]]}}, "values": {"formation_energy_eV_per_atom": -0.935, "energy_above_hull_meV_per_atom": 75, "cohesive_energy_eV_per_atom": 3.73, "band_gap_eV": 0.0, "states_at_fermi_level_per_eV_per_atom": 0.04, "unenhanced_sommerfeld_coefficient_mJ_per_K2_per_mol_of_atoms": 0.09, "density_g_per_cm3": 9.31, "volume_Å3_per_atom": 13.65, "magnetic_order": "antiferromagnetic", "kind_of_order_is_decided_in_this_method": true, "net_moment_μB_per_formula_unit": 0.0, "formation_energy_with_spin_orbit_eV_per_atom": -0.904, "band_gap_with_spin_orbit_eV": 0.0, "states_at_fermi_level_with_spin_orbit_per_eV_per_atom": 0.04, "dimensions_of_bonding": 3, "is_polar": true, "nearest_neighbours_Å": {"Fe–O": 1.84, "Tl–O": 2.21}, "neighbours": {"Tl1": "7 O (5 at 2.21 to 2.35 and 2 at 2.70 Å)", "Tl2": "6 O at 2.25 to 2.38 Å", "Fe": "4 O (1 at 1.84, 2 at 1.86 and 1 at 1.91 Å) [FeO₄ tetrahedron, angles 97 to 116°]", "O1": "1 Fe at 1.91 Å and 3 Tl (1 at 2.21 and 2 at 2.38 Å)", "O2": "1 Fe at 1.84 Å and 2 Tl at 2.26 Å", "O3": "1 Fe at 1.86 Å and 3 Tl (1 at 2.27, 1 at 2.31 and 1 at 2.70 Å)", "O4": "4 Tl (3 at 2.25 and 1 at 2.35 Å)"}, "shortest_distances_of_other_pairs_Å": {"Tl–Fe": 3.4, "Tl–Tl": 3.55}, "lowest_mixture_of_other_formulas": [{"formula": "Tl2O3", "space_group": "Ia-3", "share_of_atoms": 0.75, "formation_energy_eV_per_atom": -0.783, "structure_is_from": "the Materials Project"}, {"formula": "Fe2O3", "space_group": "R-3c", "share_of_atoms": 0.25, "formation_energy_eV_per_atom": -1.688, "structure_is_from": "the Materials Project"}], "energy_above_that_mixture_meV_per_atom": 75}, "notes_on_the_results": {"notes": ["The states at the Fermi level are averaged over about 0.1 eV. Its bands overlap so little that this average may be what gives it most of them, so they and the Sommerfeld coefficient are only rough.", "Through its 7 O, Tl1 shares edges with 8 Tl and 1 Fe, and corners with 2 Tl and 1 Fe. Through its 6 O, Tl2 shares edges with 4 Tl, and corners with 5 Tl (Tl–O–Tl 113 to 132°) and 4 Fe. Through its 4 O, Fe shares an edge with 1 Tl, and corners with 9 Tl.", "The formation energy is relative to hcp Tl, ferromagnetic bcc Fe and O₂ molecules.", "It has no gap, as the valence and conduction bands overlap, by at least 0.03 eV.", "With spin–orbit coupling it has no gap, as the valence and conduction bands overlap by at least 0.03 eV. Without it there is none, as they overlap by at least 0.03 eV. The two overlaps come from different k-points, so a change in them needn't all be the coupling's."]}, "run_times": {"relaxation_and_ground_state": ["The learned potential PET-OMat, first guess at the structure, which DFT may not use (20 atoms): 8 s on 4 vCPUs (Intel Xeon).", "Our DFT code, r²SCAN single point, 3 runs (20 atoms): from 18 s (64 k-points, light settings) to 34 s (64 k-points, spin-polarised, light settings) on 4 vCPUs (Intel Xeon), summing to 76 s.", "Our DFT code, r²SCAN single point, 11 runs (spin-polarised): from 12 s (40 atoms, 32 k-points, light settings) to 2.4 min (40 atoms, 180 k-points) on 16 vCPUs (Intel Xeon), summing to 6.6 min.", "Our DFT code, r²SCAN relaxation, 3 runs: from 32 s (20 atoms, 180 k-points, 8 steps) to 2.2 min (40 atoms, 96 k-points, spin-polarised, 5 steps) on 16 vCPUs (Intel Xeon), summing to 3.7 min.", "Our DFT code, r²SCAN single point with band energies, 2 runs (40 atoms, 180 k-points, spin-polarised): 2.6 min (bands at 15 k-points) and 4.1 min (bands at 106 k-points) on 16 vCPUs (Intel Xeon).", "Our DFT code, r²SCAN single point with density of states (40 atoms, 45 k-points, 360-point k-mesh for the density of states, spin-polarised): 3.5 min on 16 vCPUs (Intel Xeon).", "Our DFT code, r²SCAN+SOC single point with density of states (40 atoms, 45 k-points, 360-point k-mesh for the density of states): 5.1 min on 16 vCPUs (Intel Xeon).", "Our DFT code, r²SCAN+SOC single point with band energies (40 atoms, 45 k-points, bands at 12 k-points): 90 s on 16 vCPUs (Intel Xeon).", "Together these used 7.3 vCPU-hours."]}}